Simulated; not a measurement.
{"formula": "Y3SnCN", "space_group": "P-3m1", "property": "plasma frequency and Fermi velocity", "method": {"name": "r²SCAN", "program": "The DFT code and BoltzTraP2 26.3.1", "known_error": "In our tests on 28 metals, its plasma frequencies missed the measured ones by 13% in the median and were mostly too high, most of all in the magnets Fe and FeSn, at 1.7 and 2.6 times the measured."}, "notes": ["BoltzTraP2 interpolated the bands from 4918 irreducible k-points. The sums over the Fermi surface are at 300 K, without spin–orbit coupling. The plasma frequency is Drude's, unscreened. All electrons are taken to have one mean free path λ, which isn't calculated. Correlations that make electrons heavier are left out.", "These are the figures of the magnetic order that is given, and can change much with that order."], "caution": "The crystal's structure or ground state is in some doubt; see the notes after the results.", "structure": {"cell": {"a": 3.557, "c": 21.522}, "sites": [["Y", "1a", 0, 0, 0], ["Y", "1b", 0, 0, 0.5], ["Y", "2d", "1/3", "2/3", 0.1253], ["Y", "2d", "1/3", "2/3", 0.3691], ["Sn", "2c", 0, 0, 0.2435], ["C", "2d", "1/3", "2/3", 0.5733], ["N", "2d", "1/3", "2/3", 0.933]], "relaxed_in": "r²SCAN", "starting_structure": "a calculated one from the Open Quantum Materials Database"}, "values": {"plasma_frequency_eV": 3.59, "rms_fermi_velocity_1e5_m_per_s": 5.6, "resistivity_times_mean_free_path_1e-16_ohm_m2": 26.0, "lowest_plasma_frequency_eV": 0.32, "highest_plasma_frequency_eV": 4.39, "resistivity_times_mean_free_path_along_best_axis_1e-16_ohm_m2": 17.4, "resistivity_times_mean_free_path_along_worst_axis_1e-16_ohm_m2": null, "spin_polarisation_of_current_percent": 2}, "ground_state": {"method": "r²SCAN", "program": "dft", "energy_above_hull_meV_per_atom": 118, "magnetic_order": "ferromagnetic", "kind_of_order_is_decided_in_this_method": false}, "notes_on_the_results": {"notes": ["The plasma frequency is 4.39 eV in the ab plane and 0.32 along c, with a root mean square of 3.59.", "The resistivity times λ is 17.4 × 10⁻¹⁶ Ω m² in the ab plane and 2000 along c, with a harmonic mean of 26.0. A product of over 999 isn't given as a value, since it is only rough, and the k-mesh's noise can make it far too low.", "The mean plasma frequency is 2.56 eV for the majority spin and 2.52 eV for the minority spin, which add in squares. In these sums the two spins have 0.08 and 0.23 states per eV and atom, with root-mean-square velocities of 7.83 and 4.56 × 10⁵ m/s. With one relaxation time, the current's spin polarisation is 2%, in favour of the majority spin.", "The remaining notes are on the crystal's structure and ground state.", "The magnetic order is undecided, since the lowest states are too close to rank with confidence. DFT often gives a metal weak moments that the real one lacks, so this one's may not be real."]}, "run_times": {"this_property": ["r²SCAN single point with band energies, 17 runs (12 atoms, 450 k-points, spin-polarised): from 21 s (bands at 48 k-points) to 81 s (bands at 984 k-points) on 16 vCPUs, summing to 12 min.", "BoltzTraP2, band interpolation and Boltzmann transport, 5 runs (12 atoms, 12 bands): from 10 s (48 irreducible k-points) to 33 s (2,083 irreducible k-points) on 4 vCPUs (Intel Xeon), summing to 81 s.", "BoltzTraP2, band interpolation and Boltzmann transport (12 atoms, 12 bands, 4,918 irreducible k-points): 1.9 min on 32 vCPUs (AMD EPYC).", "Together these used 4.4 vCPU-hours."]}}